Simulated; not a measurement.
{"formula": "BaNiO2", "space_group": "Cmcm", "property": "point defect", "of": {"defect": "Mn on Ni's site"}, "method": {"name": "r²SCAN supercell at one k-point, searched from several starting structures in PBEsol, corrected for its size, and set against HSE06's band edges", "program": "VASP 6.6.1, with our DFT code for the band edges and the permittivity, and pydefect 0.10.1 for the correction", "known_error": "Twenty-nine levels of Ti to Cu, nearly all in tetrahedral semiconductors, were 0.2 eV from measured ones on average, but both in gaps of over 3.5 eV were 0.8 too high; formation energies were 0.5 eV off for Schottky and Frenkel pairs, nearly all in halides, and a like calculation of neutral oxygen vacancies was 0.8 eV off."}, "notes": ["Charges from +3 to −1 were calculated, in a supercell of 48 atoms whose images lie 9.5 Å apart. There, at one mean-value k-point, away from Γ, VASP relaxed 21 defect structures with PBEsol, and then, with r²SCAN, the best at each charge that the defect held. A relaxation stops, often at its first step in the second functional, once it is predicted to gain under 4 meV more in the first or 8 meV in the second, and that gain is counted. One that runs out of steps may have up to 50 meV left. The size correction (after Kumagai and Oba) uses a static permittivity of 11 to 74 by axis.", "Where Mn has a partly filled d or f shell, its levels are less sure, since r²SCAN misplaces such a shell."], "structure": {"cell": {"a": 5.707, "b": 9.254, "c": 4.75}, "sites": [["Ba", "4c", 0, 0.3449, 0.25], ["Ni", "4a", 0, 0, 0], ["O", "8g", 0.2192, 0.0795, 0.25]], "relaxed_in": "r²SCAN", "starting_structure": "a calculated one from the Materials Project"}, "values": {"host_band_gap_eV": 2.68, "stable_charges": [1, 0, -1], "transition_levels": [{"charges": "+1/0", "above_valence_band_eV": 1.26, "below_conduction_band_eV": 1.42}, {"charges": "0/-1", "above_valence_band_eV": 1.92, "below_conduction_band_eV": 0.76}], "formation_energy_with_fermi_level_at_valence_band_top_eV": {"+1": -0.35, "0": 0.92, "-1": 2.84}, "formation_energy_with_fermi_level_in_mid_gap_eV": 0.92, "growth_for_these_energies": {"favours_the_defect": "most", "chemical_potentials_from_elements_at_0_K_eV": {"Mn": -2.31, "Ni": 0.0}, "in_equilibrium_with": ["elemental Ni", "solid BaO from the Materials Project", "solid Ba₄Mn₃O₁₀ from the Materials Project"]}, "unpaired_electrons": {"+1": 4, "0": 5, "-1": 4}, "capture_of_a_carrier": {"charge_before": 1, "captures": "electron", "zero_phonon_line_eV": 1.42, "relaxation_energy_eV": null, "mean_phonon_energy_meV": null, "huang_rhys_factor": null, "classical_barrier_to_nonradiative_capture_eV": null, "emission_peak_if_radiative_eV": null, "emission_width_at_300_K_eV": null}}, "ground_state": {"method": "r²SCAN", "program": "our DFT code", "energy_above_hull_meV_per_atom": 0, "magnetic_order": "none"}, "notes_on_the_results": {"notes": ["Aligned by the mean electrostatic potential, HSE06's valence-band top lies 1.36 eV below r²SCAN's, and its conduction-band bottom 0.50 eV above r²SCAN's, whose gap is 0.82 eV with the supercell's settings. Unless it is said below, a deep level stays put while those edges move, so its depth changes by that edge's shift.", "At a charge of +1, with four unpaired electrons and 87% of the atoms' spin on one Mn, it has 4 O at 1.89 Å, where Ni had 4 O at 1.88 Å. At a charge of 0, with five unpaired electrons and 65% of the atoms' spin on one Mn, it has 4 O at 1.88 to 1.92 Å, where Ni had 4 O at 1.88 Å. At a charge of −1, with four unpaired electrons and 67% of the atoms' spin on one Mn, it has 4 O at 1.90 to 1.93 Å, where Ni had 4 O at 1.88 Å.", "At a charge of +1 the defect can capture an electron from the conduction-band bottom, which frees 1.42 eV. The energy that the atoms then give to phonons is uncertain, since before they move the captured carrier may lie partly in a band, so it isn't given, and nor is what follows from it. Any error in HSE06's gap passes into these energies. Transitions within Mn's own d or f shells weren't calculated. The electron is taken from its band's edge, though by this method it first traps itself in this crystal, by perhaps 0.61 eV, which would lower the zero-phonon line by as much.", "O₂ is taken as no richer than at 1000 K and 1 bar, and all else is at 0 K. Elemental Mn is taken as antiferromagnetic, body-centred cubic δ-Mn. That came out below α-Mn, the real form at room temperature, in the collinear magnetic orders that we calculated. With the Fermi level less than 0.35 eV above the valence-band top its energy is below zero, so it would form until it had pushed the Fermi level back.", "The level (+1/0) lies inside r²SCAN's own valence band, and would leave the gap if it moved with that edge to HSE06's. Only the nearest neighbours are listed, so longer bonds may be left out. The host's Ni may turn high-spin beside a defect, which wasn't sought, so lower states may have been missed. In such a compound of Ni, HSE06's gap may be too wide as well as too narrow, and the levels' depths err with it. The edges' error also passes into the formation energies of charged states, and of those with a shallow or localised carrier.", "The remaining notes are on the crystal's structure and ground state.", "At its size, the gap in r²SCAN is typically 20 to 40% too narrow, by our tests, and can be under half the real one."]}, "run_times": {"this_property": ["Our DFT code, r²SCAN single point (8 atoms, 72 k-points): 6 s on 4 vCPUs (AMD EPYC).", "Our DFT code, HSE06 single point with band energies (8 atoms, 126 k-points, bands at 5 k-points): 72 s on 16 vCPUs (AMD EPYC).", "Our DFT code, r²SCAN single point with band energies (8 atoms, 180 k-points, bands at 4 k-points): 7 s on 4 vCPUs (AMD EPYC).", "Our DFT code, r²SCAN DFPT Γ-point phonons, permittivity and Born charges with their ground state (8 atoms, 216 k-points, further k-points of its own for the field's response): 41 s on 16 vCPUs (AMD EPYC).", "Our DFT code, r²SCAN DFPT Γ-point phonons with their ground state (8 atoms, 756 k-points): 35 s on 16 vCPUs (AMD EPYC).", "pydefect, finite-size charge corrections, 20 runs: 2 to 4 s each on 4 vCPUs, summing to 54 s.", "Its runs, timed or not, include those on the perfect crystal, and any on an element, but not those behind its hull of competing phases."]}}